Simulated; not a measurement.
{"material": "amorphous Al₀.₅Ho₀.₅O₀.₉₁N₀.₃₉ on GaN", "family": "amorphous insulators on GaN and silicon carbide", "design": {"channel": "GaN", "host": "Al", "guest": "Ho", "share": 0.5, "nitrogen": 0.3}, "what": "one periodic stack of amorphous Al₀.₅Ho₀.₅O₀.₉₁N₀.₃₉ and GaN(0001), with two interfaces", "formula": "Al25Ga120Ho25H18N142O51", "method": "Quenched from the melt with the learned potential PET-MAD, and partly relaxed in r²SCAN (our DFT code) with the channel's inner planes held. The barriers use this stack's line-up, HSE06 edges for the channel, and dielectric-dependent PBE0 edges for the vibrating glass. The channel is two mirrored halves, whose backs are capped with hydrogen and face each other across a gap.", "check_against_measurements": {"summary": "Barriers for holes were compared with 18 photoemission values from three groups, mostly of simple oxides on GaN. A change of insulator within one group's values was 0.63 eV off, against 1.03 eV for predicting no change, but among the metal oxides alone it was hardly better than predicting no change. Barriers for electrons failed the same check (1.6 eV off, no better than no change), and oxynitrides, the interface's own dipole and the other properties are unchecked.", "properties": {"barrier for holes": {"bar": "missed, with an error in a change of 0.63 eV, where 0.5 was allowed and predicting no change gives 1.03", "least_change_taken_as_resolved": "0.65 eV"}}, "failed": {"barrier for electrons": "an error in a change of 1.63 eV, against a bar of 0.50 and 1.60 for predicting no change"}}, "known_limit": "Against 12 measured cases on GaN and SiC, ten of this method's conduction edges were within about 0.8 eV, as often high as low. MgO's was about 3 eV too low, and that of an oxide of Al and Ti 1.5 eV too high. So a change in the barrier for electrons between insulators was no better than predicting none. Where our DFT code holds a lanthanide's 4f shell in the core, it uses pslibrary's PAW files with an added f projector. That projector was set by agreement with VASP, so a repeat in VASP isn't wholly independent.", "caveats": ["The learned potential treated Ho as Y. DFT has Ho with its 4f shell in the core, so the edges leave out any 4f levels.", "By our own rule, a cell is partly crystallised if its cations' strongest Bragg peak is over half a perfect crystal's. Glassy ones have 0.15 to 0.4 of it, and some lie between.", "The hybrid's gaps of these glasses can miss those of real films by about 2 eV either way. Silica's is 9.9 eV against a measured 8.9 (Afanas'ev and Stesmans, 2000), and MgO's barriers on GaN are 2.3 eV for holes and 0.1 for electrons, against a measured 1.2 and 2.8 (Supardan and colleagues, 2019)."], "against_photoemission": "This very pair wasn't compared. In the check's Al₂O₃ on GaN, the insulator's conduction edge over the channel's valence edge is 0.13 eV above the median of 3 series of measurements (whose values span 0.8 eV), and the barrier for holes is within 0.1 eV of the median of 2 series of measurements (whose values span 0.8 eV). In the check's Al₀.₆₄Ti₀.₃₆O₁.₆₈ on GaN, the insulator's conduction edge over the channel's valence edge is 1.55 eV above one group's measured value, and the barrier for holes is 0.66 eV above one group's measured value. Nitrogen moves the valence edge, and this design may miss by another amount.", "quench_ps": 13.8, "partly_crystallised": false, "strongest_bragg_peak_of_the_cations": 0.283, "barriers_ev": {"electrons": 1.107, "holes": 0.186}, "r2scan_gap_at_one_k_point_ev": 1.51, "largest_force_left_ev_angstrom": 0.074, "structure_from_learned_potential": {"lattice_angstrom": [[9.567, 5.524, 0.0], [-9.567, 5.524, 0.0], [0.0, 0.0, 46.312]], "sites_fractional": [["Ga", 0.0025, 0.502, 0.6045], ["Ga", 0.1755, 0.8362, 0.6029], ["Ga", 0.0006, 0.9984, 0.6045], ["Ga", 0.1602, 0.3293, 0.6067], ["Ga", 0.3387, 0.6708, 0.606], ["Ga", 0.3389, 0.166, 0.6076], ["Ga", 0.504, 0.4987, 0.605], ["Ga", 0.6701, 0.8308, 0.6098], ["Ga", 0.5115, 0.0028, 0.6053], ["Ga", 0.6746, 0.3315, 0.6037], ["Ga", 0.8394, 0.6677, 0.6076], ["Ga", 0.8382, 0.1638, 0.6027], ["N", 0.1717, 0.6677, 0.5913], ["N", 0.3421, 0.004, 0.5911], ["N", 0.1704, 0.1671, 0.5935], ["N", 0.3325, 0.496, 0.5937], ["N", 0.5077, 0.833, 0.592], ["N", 0.5037, 0.3317, 0.592], ["N", 0.6714, 0.6663, 0.5933], ["N", 0.8339, 0.9943, 0.5914], ["N", 0.6748, 0.1677, 0.5899], ["N", 0.8357, 0.5034, 0.5916], ["N", 0.0037, 0.8327, 0.5919], ["N", 0.0021, 0.3334, 0.5908], ["Ga", 0.1677, 0.6667, 0.5494], ["Ga", 0.3352, 0.0013, 0.5495], ["Ga", 0.1678, 0.1671, 0.5503], ["Ga", 0.3329, 0.4995, 0.5504], ["Ga", 0.5018, 0.8334, 0.5502], ["Ga", 0.4999, 0.3326, 0.5499], ["Ga", 0.6678, 0.6675, 0.5507], ["Ga", 0.8324, 0.9981, 0.5496], ["Ga", 0.6671, 0.1664, 0.5487], ["Ga", 0.8333, 0.501, 0.5496], ["Ga", 0.9997, 0.8326, 0.5496], ["Ga", 0.0006, 0.3335, 0.5491], ["N", 0.0, 0.5, 0.5359], ["N", 0.1667, 0.8333, 0.5359], ["N", 0.0, 0.0, 0.5359], ["N", 0.1667, 0.3333, 0.5359], ["N", 0.3333, 0.6667, 0.5359], ["N", 0.3333, 0.1667, 0.5359], ["N", 0.5, 0.5, 0.5359], ["N", 0.6667, 0.8333, 0.5359], ["N", 0.5, 0.0, 0.5359], ["N", 0.6667, 0.3333, 0.5359], ["N", 0.8333, 0.6667, 0.5359], ["N", 0.8333, 0.1667, 0.5359], ["Ga", 0.0, 0.5, 0.4937], ["Ga", 0.1667, 0.8333, 0.4937], ["Ga", 0.0, 0.0, 0.4937], ["Ga", 0.1667, 0.3333, 0.4937], ["Ga", 0.3333, 0.6667, 0.4937], ["Ga", 0.3333, 0.1667, 0.4937], ["Ga", 0.5, 0.5, 0.4937], ["Ga", 0.6667, 0.8333, 0.4937], ["Ga", 0.5, 0.0, 0.4937], ["Ga", 0.6667, 0.3333, 0.4937], ["Ga", 0.8333, 0.6667, 0.4937], ["Ga", 0.8333, 0.1667, 0.4937], ["N", 0.1667, 0.6667, 0.4799], ["N", 0.3333, 1.0, 0.4799], ["N", 0.1667, 0.1667, 0.4799], ["N", 0.3333, 0.5, 0.4799], ["N", 0.5, 0.8333, 0.4799], ["N", 0.5, 0.3333, 0.4799], ["N", 0.6667, 0.6667, 0.4799], ["N", 0.8333, 1.0, 0.4799], ["N", 0.6667, 0.1667, 0.4799], ["N", 0.8333, 0.5, 0.4799], ["N", 0.0, 0.8333, 0.4799], ["N", 1.0, 0.3333, 0.4799], ["Ga", 0.1667, 0.6667, 0.4376], ["Ga", 0.3333, 1.0, 0.4376], ["Ga", 0.1667, 0.1667, 0.4376], ["Ga", 0.3333, 0.5, 0.4376], ["Ga", 0.5, 0.8333, 0.4376], ["Ga", 0.5, 0.3333, 0.4376], ["Ga", 0.6667, 0.6667, 0.4376], ["Ga", 0.8333, 1.0, 0.4376], ["Ga", 0.6667, 0.1667, 0.4376], ["Ga", 0.8333, 0.5, 0.4376], ["Ga", 0.0, 0.8333, 0.4376], ["Ga", 1.0, 0.3333, 0.4376], ["N", 0.0, 0.5, 0.4238], ["N", 0.1667, 0.8333, 0.4238], ["N", 0.0, 0.0, 0.4238], ["N", 0.1667, 0.3333, 0.4238], ["N", 0.3333, 0.6667, 0.4238], ["N", 0.3333, 0.1667, 0.4238], ["N", 0.5, 0.5, 0.4238], ["N", 0.6667, 0.8333, 0.4238], ["N", 0.5, 0.0, 0.4238], ["N", 0.6667, 0.3333, 0.4238], ["N", 0.8333, 0.6667, 0.4238], ["N", 0.8333, 0.1667, 0.4238], ["Ga", 0.0, 0.5, 0.3815], ["Ga", 0.1667, 0.8333, 0.3815], ["Ga", 0.0, 0.0, 0.3815], ["Ga", 0.1667, 0.3333, 0.3815], ["Ga", 0.3333, 0.6667, 0.3815], ["Ga", 0.3333, 0.1667, 0.3815], ["Ga", 0.5, 0.5, 0.3815], ["Ga", 0.6667, 0.8333, 0.3815], ["Ga", 0.5, 0.0, 0.3815], ["Ga", 0.6667, 0.3333, 0.3815], ["Ga", 0.8333, 0.6667, 0.3815], ["Ga", 0.8333, 0.1667, 0.3815], ["N", 0.1667, 0.6667, 0.3677], ["N", 0.3333, 1.0, 0.3677], ["N", 0.1667, 0.1667, 0.3677], ["N", 0.3333, 0.5, 0.3677], ["N", 0.5, 0.8333, 0.3677], ["N", 0.5, 0.3333, 0.3677], ["N", 0.6667, 0.6667, 0.3677], ["N", 0.8333, 1.0, 0.3677], ["N", 0.6667, 0.1667, 0.3677], ["N", 0.8333, 0.5, 0.3677], ["N", 0.0, 0.8333, 0.3677], ["N", 1.0, 0.3333, 0.3677], ["H", 0.3333, 1.0, 0.3457], ["H", 0.1667, 0.1667, 0.3457], ["H", 0.3333, 0.5, 0.3457], ["H", 0.5, 0.8333, 0.3457], ["H", 0.6667, 0.6667, 0.3457], ["H", 0.6667, 0.1667, 0.3457], ["H", 0.8333, 0.5, 0.3457], ["H", 0.0, 0.8333, 0.3457], ["H", 1.0, 0.3333, 0.3457], ["Ga", 0.9917, 0.4888, 0.9941], ["Ga", 0.1634, 0.8337, 0.9989], ["Ga", 0.9972, 0.0029, 0.9993], ["Ga", 0.1668, 0.3352, 0.0016], ["Ga", 0.3326, 0.6671, 0.9991], ["Ga", 0.3311, 0.1653, 0.0029], ["Ga", 0.4969, 0.5015, 0.0018], ["Ga", 0.6665, 0.8351, 0.9992], ["Ga", 0.4973, 0.9995, 0.9971], ["Ga", 0.6648, 0.3344, 0.001], ["Ga", 0.8267, 0.6648, 0.9983], ["Ga", 0.8297, 0.1636, 0.0071], ["N", 0.1598, 0.6618, 0.0105], ["N", 0.3304, 0.9965, 0.0141], ["N", 0.1644, 0.1671, 0.0143], ["N", 0.3308, 0.5022, 0.0149], ["N", 0.4961, 0.8343, 0.0136], ["N", 0.4977, 0.3335, 0.0146], ["N", 0.6648, 0.6673, 0.014], ["N", 0.8351, 0.0006, 0.0153], ["N", 0.6634, 0.1658, 0.014], ["N", 0.8331, 0.5003, 0.0127], ["N", 0.9951, 0.8334, 0.0125], ["N", 0.9975, 0.3322, 0.0138], ["Ga", 0.1658, 0.6659, 0.0544], ["Ga", 0.3332, 0.9984, 0.056], ["Ga", 0.1658, 0.1662, 0.0564], ["Ga", 0.3337, 0.5012, 0.0566], ["Ga", 0.4994, 0.8336, 0.0554], ["Ga", 0.4999, 0.3337, 0.0567], ["Ga", 0.6672, 0.6672, 0.0559], ["Ga", 0.8336, 0.9983, 0.0572], ["Ga", 0.6643, 0.166, 0.0568], ["Ga", 0.8345, 0.5009, 0.0551], ["Ga", 0.9993, 0.833, 0.0553], ["Ga", 0.0012, 0.3356, 0.0565], ["N", 0.0, 0.5, 0.0699], ["N", 0.1667, 0.8333, 0.0699], ["N", 0.0, 0.0, 0.0699], ["N", 0.1667, 0.3333, 0.0699], ["N", 0.3333, 0.6667, 0.0699], ["N", 0.3333, 0.1667, 0.0699], ["N", 0.5, 0.5, 0.0699], ["N", 0.6667, 0.8333, 0.0699], ["N", 0.5, 0.0, 0.0699], ["N", 0.6667, 0.3333, 0.0699], ["N", 0.8333, 0.6667, 0.0699], ["N", 0.8333, 0.1667, 0.0699], ["Ga", 0.0, 0.5, 0.1122], ["Ga", 0.1667, 0.8333, 0.1122], ["Ga", 0.0, 0.0, 0.1122], ["Ga", 0.1667, 0.3333, 0.1122], ["Ga", 0.3333, 0.6667, 0.1122], ["Ga", 0.3333, 0.1667, 0.1122], ["Ga", 0.5, 0.5, 0.1122], ["Ga", 0.6667, 0.8333, 0.1122], ["Ga", 0.5, 0.0, 0.1122], ["Ga", 0.6667, 0.3333, 0.1122], ["Ga", 0.8333, 0.6667, 0.1122], ["Ga", 0.8333, 0.1667, 0.1122], ["N", 0.1667, 0.6667, 0.126], ["N", 0.3333, 1.0, 0.126], ["N", 0.1667, 0.1667, 0.126], ["N", 0.3333, 0.5, 0.126], ["N", 0.5, 0.8333, 0.126], ["N", 0.5, 0.3333, 0.126], ["N", 0.6667, 0.6667, 0.126], ["N", 0.8333, 1.0, 0.126], ["N", 0.6667, 0.1667, 0.126], ["N", 0.8333, 0.5, 0.126], ["N", 0.0, 0.8333, 0.126], ["N", 1.0, 0.3333, 0.126], ["Ga", 0.1667, 0.6667, 0.1682], ["Ga", 0.3333, 1.0, 0.1682], ["Ga", 0.1667, 0.1667, 0.1682], ["Ga", 0.3333, 0.5, 0.1682], ["Ga", 0.5, 0.8333, 0.1682], ["Ga", 0.5, 0.3333, 0.1682], ["Ga", 0.6667, 0.6667, 0.1682], ["Ga", 0.8333, 1.0, 0.1682], ["Ga", 0.6667, 0.1667, 0.1682], ["Ga", 0.8333, 0.5, 0.1682], ["Ga", 0.0, 0.8333, 0.1682], ["Ga", 1.0, 0.3333, 0.1682], ["N", 0.0, 0.5, 0.1821], ["N", 0.1667, 0.8333, 0.1821], ["N", 0.0, 0.0, 0.1821], ["N", 0.1667, 0.3333, 0.1821], ["N", 0.3333, 0.6667, 0.1821], ["N", 0.3333, 0.1667, 0.1821], ["N", 0.5, 0.5, 0.1821], ["N", 0.6667, 0.8333, 0.1821], ["N", 0.5, 0.0, 0.1821], ["N", 0.6667, 0.3333, 0.1821], ["N", 0.8333, 0.6667, 0.1821], ["N", 0.8333, 0.1667, 0.1821], ["Ga", 0.0, 0.5, 0.2243], ["Ga", 0.1667, 0.8333, 0.2243], ["Ga", 0.0, 0.0, 0.2243], ["Ga", 0.1667, 0.3333, 0.2243], ["Ga", 0.3333, 0.6667, 0.2243], ["Ga", 0.3333, 0.1667, 0.2243], ["Ga", 0.5, 0.5, 0.2243], ["Ga", 0.6667, 0.8333, 0.2243], ["Ga", 0.5, 0.0, 0.2243], ["Ga", 0.6667, 0.3333, 0.2243], ["Ga", 0.8333, 0.6667, 0.2243], ["Ga", 0.8333, 0.1667, 0.2243], ["N", 0.1667, 0.6667, 0.2381], ["N", 0.3333, 1.0, 0.2381], ["N", 0.1667, 0.1667, 0.2381], ["N", 0.3333, 0.5, 0.2381], ["N", 0.5, 0.8333, 0.2381], ["N", 0.5, 0.3333, 0.2381], ["N", 0.6667, 0.6667, 0.2381], ["N", 0.8333, 1.0, 0.2381], ["N", 0.6667, 0.1667, 0.2381], ["N", 0.8333, 0.5, 0.2381], ["N", 0.0, 0.8333, 0.2381], ["N", 1.0, 0.3333, 0.2381], ["H", 0.3333, 1.0, 0.2602], ["H", 0.1667, 0.1667, 0.2602], ["H", 0.3333, 0.5, 0.2602], ["H", 0.5, 0.8333, 0.2602], ["H", 0.6667, 0.6667, 0.2602], ["H", 0.6667, 0.1667, 0.2602], ["H", 0.8333, 0.5, 0.2602], ["H", 0.0, 0.8333, 0.2602], ["H", 1.0, 0.3333, 0.2602], ["N", 0.6113, 0.4079, 0.6931], ["Ho", 0.8538, 0.1581, 0.7227], ["N", 0.9224, 0.0578, 0.8934], ["O", 0.6493, 0.4431, 0.846], ["O", 0.1156, 0.1258, 0.829], ["O", 0.505, 0.7407, 0.7438], ["N", 0.5385, 0.825, 0.9097], ["O", 0.666, 0.3084, 0.6439], ["Ho", 0.6256, 0.8431, 0.8124], ["O", 0.3683, 0.9369, 0.6926], ["N", 0.2942, 0.3366, 0.706], ["O", 0.0568, 0.2179, 0.7747], ["O", 0.9077, 0.8139, 0.8387], ["Al", 0.3324, 0.4945, 0.9455], ["Ho", 0.0497, 0.9808, 0.8728], ["Ho", 0.7667, 0.8536, 0.9211], ["O", 0.5523, 0.8666, 0.8539], ["Ho", 0.3115, 0.4908, 0.67], ["Al", 0.9713, 0.9244, 0.7201], ["O", 0.1319, 0.4925, 0.6925], ["O", 0.4757, 0.4931, 0.962], ["Ho", 0.8518, 0.1613, 0.8601], ["O", 0.4117, 0.9878, 0.8751], ["O", 0.1871, 0.8711, 0.6426], ["Al", 0.1284, 0.8638, 0.771], ["Al", 0.253, 0.9567, 0.7165], ["Al", 0.5269, 0.3307, 0.6577], ["O", 0.323, 0.1418, 0.9625], ["O", 0.9908, 0.4936, 0.6427], ["N", 0.5022, 0.26, 0.9116], ["O", 0.9462, 0.0549, 0.6981], ["Al", 0.5452, 0.9559, 0.8866], ["Al", 0.2767, 0.1101, 0.8229], ["Ho", 0.7702, 0.5836, 0.7554], ["O", 0.4456, 0.8447, 0.7981], ["Al", 0.0298, 0.8473, 0.6587], ["O", 0.7565, 0.2659, 0.8322], ["N", 0.2292, 0.8254, 0.7448], ["Ho", 0.1707, 0.1549, 0.676], ["O", 0.1226, 0.3153, 0.6484], ["Al", 0.9986, 0.7434, 0.8185], ["N", 0.6815, 0.4026, 0.7889], ["Ho", 0.4623, 0.9098, 0.7551], ["O", 0.4259, 0.5337, 0.8361], ["Al", 0.7759, 0.4319, 0.8235], ["O", 0.4497, 0.1182, 0.8226], ["O", 0.2447, 0.6502, 0.8571], ["Ho", 0.9835, 0.6537, 0.9345], ["Al", 0.0802, 0.5184, 0.844], ["O", 0.1409, 0.8493, 0.9581], ["Ho", 0.7794, 0.1948, 0.7873], ["O", 0.0407, 0.3637, 0.8656], ["Al", 0.4611, 0.3385, 0.7175], ["Ho", 0.957, 0.9997, 0.7946], ["O", 0.8369, 0.1475, 0.643], ["Al", 0.5132, 0.8496, 0.9471], ["O", 0.6852, 0.1382, 0.8895], ["O", 0.4839, 0.6324, 0.6967], ["O", 0.8095, 0.6489, 0.9577], ["N", 0.8348, 0.2987, 0.6881], ["Al", 0.102, 0.3949, 0.7764], ["Ho", 0.0754, 0.2174, 0.9257], ["O", 0.7895, 0.7807, 0.7229], ["O", 0.9698, 0.7035, 0.7804], ["Ho", 0.6175, 0.4861, 0.9312], ["Al", 0.4123, 0.5543, 0.7341], ["O", 0.8125, 0.0518, 0.8186], ["Al", 0.3442, 0.2572, 0.8994], ["O", 0.7014, 0.0268, 0.6888], ["O", 0.3228, 0.2105, 0.8609], ["N", 0.0967, 0.9228, 0.6943], ["O", 0.8708, 0.695, 0.6488], ["Ho", 0.7749, 0.3034, 0.9286], ["Al", 0.5203, 0.2245, 0.7902], ["N", 0.6806, 0.8727, 0.9609], ["O", 0.361, 0.6664, 0.958], ["Ho", 0.5512, 0.2173, 0.865], ["O", 0.2407, 0.5006, 0.7524], ["Al", 0.6873, 0.814, 0.751], ["N", 0.9561, 0.4494, 0.954], ["N", 0.6872, 0.8304, 0.6509], ["N", 0.3104, 0.409, 0.9069], ["O", 0.5118, 0.4803, 0.6457], ["Ho", 0.2369, 0.2257, 0.7526], ["Al", 0.0027, 0.3833, 0.6663], ["Ho", 0.0947, 0.5824, 0.7302], ["O", 0.6455, 0.6412, 0.8968], ["O", 0.8073, 0.4895, 0.9069], ["N", 0.4953, 0.4566, 0.7498], ["O", 0.9905, 0.9875, 0.6456], ["Al", 0.782, 0.4234, 0.6954], ["O", 0.8893, 0.5614, 0.7182], ["Al", 0.4755, 0.1561, 0.9455], ["O", 0.6308, 0.3112, 0.9612], ["Ho", 0.3419, 0.8615, 0.8358], ["Ho", 0.5359, 0.4958, 0.8007], ["N", 0.6994, 0.7219, 0.7843], ["Ho", 0.8085, 0.6286, 0.8707], ["Ho", 0.2203, 0.3518, 0.8453], ["O", 0.3621, 0.2443, 0.7938], ["O", 0.9493, 0.3723, 0.7579], ["N", 0.4966, 0.0072, 0.9559], ["Al", 0.697, 0.1611, 0.6617], ["O", 0.5725, 0.1302, 0.7685], ["N", 0.7414, 1.0, 0.7592], ["Ho", 0.5018, 0.8393, 0.6746], ["O", 0.3551, 0.6771, 0.6453], ["O", 0.1896, 0.1007, 0.9128], ["Al", 0.1634, 0.0114, 0.9469], ["O", 0.1195, 0.4407, 0.8128], ["Ho", 0.6795, 0.6536, 0.677], ["Al", 0.3586, 0.0028, 0.6578], ["O", 0.9604, 0.7963, 0.9012], ["N", 0.0701, 0.9826, 0.7545], ["O", 0.0229, 0.0338, 0.9586], ["N", 0.3566, 0.1699, 0.6499], ["N", 0.5238, 0.0183, 0.6454], ["O", 0.3581, 0.1456, 0.7259], ["N", 0.1728, 0.9109, 0.8121], ["Al", 0.829, 0.0004, 0.6639], ["O", 0.1808, 0.3598, 0.9621], ["Ho", 0.4459, 0.6446, 0.8793], ["N", 0.9504, 0.5752, 0.8369]]}, "structure_after_r2scan": {"lattice_angstrom": [[9.567, 5.524, 0.0], [-9.567, 5.524, 0.0], [0.0, 0.0, 46.312]], "sites_fractional": [["Ga", 0.0018, 0.5013, 0.6047], ["Ga", 0.1739, 0.8358, 0.6033], ["Ga", 0.9993, 0.9981, 0.6049], ["Ga", 0.1592, 0.33, 0.6074], ["Ga", 0.338, 0.6707, 0.6068], ["Ga", 0.3378, 0.1659, 0.6079], ["Ga", 0.5027, 0.4986, 0.6056], ["Ga", 0.6688, 0.8303, 0.6103], ["Ga", 0.5099, 0.0023, 0.6058], ["Ga", 0.6729, 0.331, 0.604], ["Ga", 0.8382, 0.6674, 0.6082], ["Ga", 0.8369, 0.1634, 0.6031], ["N", 0.1714, 0.6679, 0.5917], ["N", 0.3406, 0.0036, 0.5914], ["N", 0.1692, 0.1674, 0.5938], ["N", 0.3318, 0.4964, 0.594], ["N", 0.5064, 0.8327, 0.5923], ["N", 0.5027, 0.3319, 0.5922], ["N", 0.6705, 0.6659, 0.5937], ["N", 0.8331, 0.9943, 0.5916], ["N", 0.6735, 0.1674, 0.5902], ["N", 0.8348, 0.5031, 0.592], ["N", 0.0023, 0.8323, 0.5922], ["N", 0.0011, 0.3328, 0.591], ["Ga", 0.1679, 0.6669, 0.5497], ["Ga", 0.3351, 0.0014, 0.5497], ["Ga", 0.1676, 0.1672, 0.5506], ["Ga", 0.3328, 0.4995, 0.5507], ["Ga", 0.5016, 0.8334, 0.5505], ["Ga", 0.4999, 0.3328, 0.55], ["Ga", 0.6678, 0.6676, 0.5509], ["Ga", 0.8321, 0.998, 0.5498], ["Ga", 0.667, 0.1664, 0.549], ["Ga", 0.8333, 0.5012, 0.5499], ["Ga", 0.9995, 0.8326, 0.5499], ["Ga", 0.0005, 0.3333, 0.5493], ["N", 0.0, 0.5, 0.5359], ["N", 0.1667, 0.8333, 0.5359], ["N", 0.0, 0.0, 0.5359], ["N", 0.1667, 0.3333, 0.5359], ["N", 0.3333, 0.6667, 0.5359], ["N", 0.3333, 0.1667, 0.5359], ["N", 0.5, 0.5, 0.5359], ["N", 0.6667, 0.8333, 0.5359], ["N", 0.5, 0.0, 0.5359], ["N", 0.6667, 0.3333, 0.5359], ["N", 0.8333, 0.6667, 0.5359], ["N", 0.8333, 0.1667, 0.5359], ["Ga", 0.0, 0.5, 0.4937], ["Ga", 0.1667, 0.8333, 0.4937], ["Ga", 0.0, 0.0, 0.4937], ["Ga", 0.1667, 0.3333, 0.4937], ["Ga", 0.3333, 0.6667, 0.4937], ["Ga", 0.3333, 0.1667, 0.4937], ["Ga", 0.5, 0.5, 0.4937], ["Ga", 0.6667, 0.8333, 0.4937], ["Ga", 0.5, 0.0, 0.4937], ["Ga", 0.6667, 0.3333, 0.4937], ["Ga", 0.8333, 0.6667, 0.4937], ["Ga", 0.8333, 0.1667, 0.4937], ["N", 0.1667, 0.6667, 0.4799], ["N", 0.3333, 1.0, 0.4799], ["N", 0.1667, 0.1667, 0.4799], ["N", 0.3333, 0.5, 0.4799], ["N", 0.5, 0.8333, 0.4799], ["N", 0.5, 0.3333, 0.4799], ["N", 0.6667, 0.6667, 0.4799], ["N", 0.8333, 1.0, 0.4799], ["N", 0.6667, 0.1667, 0.4799], ["N", 0.8333, 0.5, 0.4799], ["N", 0.0, 0.8333, 0.4799], ["N", 1.0, 0.3333, 0.4799], ["Ga", 0.1667, 0.6667, 0.4376], ["Ga", 0.3333, 1.0, 0.4376], ["Ga", 0.1667, 0.1667, 0.4376], ["Ga", 0.3333, 0.5, 0.4376], ["Ga", 0.5, 0.8333, 0.4376], ["Ga", 0.5, 0.3333, 0.4376], ["Ga", 0.6667, 0.6667, 0.4376], ["Ga", 0.8333, 1.0, 0.4376], ["Ga", 0.6667, 0.1667, 0.4376], ["Ga", 0.8333, 0.5, 0.4376], ["Ga", 0.0, 0.8333, 0.4376], ["Ga", 1.0, 0.3333, 0.4376], ["N", 0.0, 0.5, 0.4238], ["N", 0.1667, 0.8333, 0.4238], ["N", 0.0, 0.0, 0.4238], ["N", 0.1667, 0.3333, 0.4238], ["N", 0.3333, 0.6667, 0.4238], ["N", 0.3333, 0.1667, 0.4238], ["N", 0.5, 0.5, 0.4238], ["N", 0.6667, 0.8333, 0.4238], ["N", 0.5, 0.0, 0.4238], ["N", 0.6667, 0.3333, 0.4238], ["N", 0.8333, 0.6667, 0.4238], ["N", 0.8333, 0.1667, 0.4238], ["Ga", 0.0, 0.5, 0.3815], ["Ga", 0.1667, 0.8333, 0.3815], ["Ga", 0.0, 0.0, 0.3815], ["Ga", 0.1667, 0.3333, 0.3815], ["Ga", 0.3333, 0.6667, 0.3815], ["Ga", 0.3333, 0.1667, 0.3815], ["Ga", 0.5, 0.5, 0.3815], ["Ga", 0.6667, 0.8333, 0.3815], ["Ga", 0.5, 0.0, 0.3815], ["Ga", 0.6667, 0.3333, 0.3815], ["Ga", 0.8333, 0.6667, 0.3815], ["Ga", 0.8333, 0.1667, 0.3815], ["N", 0.1667, 0.6667, 0.3677], ["N", 0.3333, 1.0, 0.3677], ["N", 0.1667, 0.1667, 0.3677], ["N", 0.3333, 0.5, 0.3677], ["N", 0.5, 0.8333, 0.3677], ["N", 0.5, 0.3333, 0.3677], ["N", 0.6667, 0.6667, 0.3677], ["N", 0.8333, 1.0, 0.3677], ["N", 0.6667, 0.1667, 0.3677], ["N", 0.8333, 0.5, 0.3677], ["N", 0.0, 0.8333, 0.3677], ["N", 1.0, 0.3333, 0.3677], ["H", 0.3333, 1.0, 0.3457], ["H", 0.1667, 0.1667, 0.3457], ["H", 0.3333, 0.5, 0.3457], ["H", 0.5, 0.8333, 0.3457], ["H", 0.6667, 0.6667, 0.3457], ["H", 0.6667, 0.1667, 0.3457], ["H", 0.8333, 0.5, 0.3457], ["H", 0.0, 0.8333, 0.3457], ["H", 1.0, 0.3333, 0.3457], ["Ga", 0.9906, 0.4895, 0.9939], ["Ga", 0.163, 0.8351, 0.9988], ["Ga", 0.9974, 0.0045, 0.9994], ["Ga", 0.1662, 0.3361, 0.0014], ["Ga", 0.3325, 0.6678, 0.9989], ["Ga", 0.3309, 0.1665, 0.0027], ["Ga", 0.496, 0.5021, 0.0015], ["Ga", 0.6665, 0.8368, 0.9988], ["Ga", 0.4959, 0.0004, 0.997], ["Ga", 0.6651, 0.3356, 0.0008], ["Ga", 0.8255, 0.6654, 0.9985], ["Ga", 0.8289, 0.164, 0.0062], ["N", 0.16, 0.6635, 0.0105], ["N", 0.3295, 0.9976, 0.0142], ["N", 0.1648, 0.1686, 0.0143], ["N", 0.3305, 0.503, 0.0149], ["N", 0.4959, 0.8351, 0.0135], ["N", 0.4978, 0.3346, 0.0144], ["N", 0.6637, 0.668, 0.0139], ["N", 0.8349, 0.0015, 0.0152], ["N", 0.6629, 0.1668, 0.0138], ["N", 0.8324, 0.5014, 0.0128], ["N", 0.9945, 0.8344, 0.0125], ["N", 0.9971, 0.333, 0.0137], ["Ga", 0.1656, 0.6659, 0.0542], ["Ga", 0.333, 0.9985, 0.0559], ["Ga", 0.166, 0.1667, 0.0563], ["Ga", 0.3335, 0.5014, 0.0564], ["Ga", 0.4992, 0.8336, 0.0552], ["Ga", 0.4999, 0.3339, 0.0564], ["Ga", 0.667, 0.6673, 0.0558], ["Ga", 0.8337, 0.9987, 0.0569], ["Ga", 0.6642, 0.166, 0.0565], ["Ga", 0.8343, 0.5009, 0.0551], ["Ga", 0.9991, 0.8331, 0.0552], ["Ga", 0.0009, 0.3354, 0.0563], ["N", 0.0, 0.5, 0.0699], ["N", 0.1667, 0.8333, 0.0699], ["N", 0.0, 0.0, 0.0699], ["N", 0.1667, 0.3333, 0.0699], ["N", 0.3333, 0.6667, 0.0699], ["N", 0.3333, 0.1667, 0.0699], ["N", 0.5, 0.5, 0.0699], ["N", 0.6667, 0.8333, 0.0699], ["N", 0.5, 0.0, 0.0699], ["N", 0.6667, 0.3333, 0.0699], ["N", 0.8333, 0.6667, 0.0699], ["N", 0.8333, 0.1667, 0.0699], ["Ga", 0.0, 0.5, 0.1122], ["Ga", 0.1667, 0.8333, 0.1122], ["Ga", 0.0, 0.0, 0.1122], ["Ga", 0.1667, 0.3333, 0.1122], ["Ga", 0.3333, 0.6667, 0.1122], ["Ga", 0.3333, 0.1667, 0.1122], ["Ga", 0.5, 0.5, 0.1122], ["Ga", 0.6667, 0.8333, 0.1122], ["Ga", 0.5, 0.0, 0.1122], ["Ga", 0.6667, 0.3333, 0.1122], ["Ga", 0.8333, 0.6667, 0.1122], ["Ga", 0.8333, 0.1667, 0.1122], ["N", 0.1667, 0.6667, 0.126], ["N", 0.3333, 1.0, 0.126], ["N", 0.1667, 0.1667, 0.126], ["N", 0.3333, 0.5, 0.126], ["N", 0.5, 0.8333, 0.126], ["N", 0.5, 0.3333, 0.126], ["N", 0.6667, 0.6667, 0.126], ["N", 0.8333, 1.0, 0.126], ["N", 0.6667, 0.1667, 0.126], ["N", 0.8333, 0.5, 0.126], ["N", 0.0, 0.8333, 0.126], ["N", 1.0, 0.3333, 0.126], ["Ga", 0.1667, 0.6667, 0.1682], ["Ga", 0.3333, 1.0, 0.1682], ["Ga", 0.1667, 0.1667, 0.1682], ["Ga", 0.3333, 0.5, 0.1682], ["Ga", 0.5, 0.8333, 0.1682], ["Ga", 0.5, 0.3333, 0.1682], ["Ga", 0.6667, 0.6667, 0.1682], ["Ga", 0.8333, 1.0, 0.1682], ["Ga", 0.6667, 0.1667, 0.1682], ["Ga", 0.8333, 0.5, 0.1682], ["Ga", 0.0, 0.8333, 0.1682], ["Ga", 1.0, 0.3333, 0.1682], ["N", 0.0, 0.5, 0.1821], ["N", 0.1667, 0.8333, 0.1821], ["N", 0.0, 0.0, 0.1821], ["N", 0.1667, 0.3333, 0.1821], ["N", 0.3333, 0.6667, 0.1821], ["N", 0.3333, 0.1667, 0.1821], ["N", 0.5, 0.5, 0.1821], ["N", 0.6667, 0.8333, 0.1821], ["N", 0.5, 0.0, 0.1821], ["N", 0.6667, 0.3333, 0.1821], ["N", 0.8333, 0.6667, 0.1821], ["N", 0.8333, 0.1667, 0.1821], ["Ga", 0.0, 0.5, 0.2243], ["Ga", 0.1667, 0.8333, 0.2243], ["Ga", 0.0, 0.0, 0.2243], ["Ga", 0.1667, 0.3333, 0.2243], ["Ga", 0.3333, 0.6667, 0.2243], ["Ga", 0.3333, 0.1667, 0.2243], ["Ga", 0.5, 0.5, 0.2243], ["Ga", 0.6667, 0.8333, 0.2243], ["Ga", 0.5, 0.0, 0.2243], ["Ga", 0.6667, 0.3333, 0.2243], ["Ga", 0.8333, 0.6667, 0.2243], ["Ga", 0.8333, 0.1667, 0.2243], ["N", 0.1667, 0.6667, 0.2381], ["N", 0.3333, 1.0, 0.2381], ["N", 0.1667, 0.1667, 0.2381], ["N", 0.3333, 0.5, 0.2381], ["N", 0.5, 0.8333, 0.2381], ["N", 0.5, 0.3333, 0.2381], ["N", 0.6667, 0.6667, 0.2381], ["N", 0.8333, 1.0, 0.2381], ["N", 0.6667, 0.1667, 0.2381], ["N", 0.8333, 0.5, 0.2381], ["N", 0.0, 0.8333, 0.2381], ["N", 1.0, 0.3333, 0.2381], ["H", 0.3333, 1.0, 0.2602], ["H", 0.1667, 0.1667, 0.2602], ["H", 0.3333, 0.5, 0.2602], ["H", 0.5, 0.8333, 0.2602], ["H", 0.6667, 0.6667, 0.2602], ["H", 0.6667, 0.1667, 0.2602], ["H", 0.8333, 0.5, 0.2602], ["H", 0.0, 0.8333, 0.2602], ["H", 1.0, 0.3333, 0.2602], ["N", 0.6083, 0.4076, 0.6938], ["Ho", 0.8501, 0.1569, 0.7227], ["N", 0.921, 0.0614, 0.8936], ["O", 0.651, 0.4447, 0.8481], ["O", 0.114, 0.1294, 0.8303], ["O", 0.5074, 0.7516, 0.7441], ["N", 0.5393, 0.8274, 0.9094], ["O", 0.6625, 0.3069, 0.6441], ["Ho", 0.6284, 0.8527, 0.8124], ["O", 0.3654, 0.9366, 0.6931], ["N", 0.2885, 0.3311, 0.7059], ["O", 0.0662, 0.2256, 0.7761], ["O", 0.9057, 0.8165, 0.8402], ["Al", 0.3307, 0.4947, 0.945], ["Ho", 0.0456, 0.9827, 0.8732], ["Ho", 0.7633, 0.8568, 0.9202], ["O", 0.5502, 0.8659, 0.8538], ["Ho", 0.3068, 0.4905, 0.6716], ["Al", 0.9695, 0.9264, 0.7207], ["O", 0.1297, 0.4961, 0.6937], ["O", 0.4744, 0.4935, 0.9618], ["Ho", 0.853, 0.1682, 0.8604], ["O", 0.4127, 0.9894, 0.8751], ["O", 0.184, 0.8714, 0.643], ["Al", 0.1256, 0.8677, 0.7718], ["Al", 0.2524, 0.959, 0.7172], ["Al", 0.5249, 0.3309, 0.6583], ["O", 0.3223, 0.1427, 0.9625], ["O", 0.9937, 0.4962, 0.6428], ["N", 0.5022, 0.2632, 0.9118], ["O", 0.9432, 0.0562, 0.6984], ["Al", 0.5466, 0.9587, 0.8862], ["Al", 0.276, 0.1141, 0.8239], ["Ho", 0.768, 0.5887, 0.7571], ["O", 0.4476, 0.8534, 0.7984], ["Al", 0.027, 0.8476, 0.6595], ["O", 0.757, 0.2703, 0.8325], ["N", 0.2274, 0.8283, 0.7459], ["Ho", 0.1672, 0.155, 0.6759], ["O", 0.1224, 0.316, 0.6491], ["Al", 0.9972, 0.749, 0.8195], ["N", 0.6794, 0.4098, 0.7903], ["Ho", 0.4608, 0.9164, 0.7559], ["O", 0.4234, 0.5307, 0.8367], ["Al", 0.775, 0.4363, 0.8246], ["O", 0.4488, 0.1218, 0.8233], ["O", 0.2478, 0.6545, 0.8568], ["Ho", 0.9781, 0.6566, 0.9352], ["Al", 0.0813, 0.5235, 0.8442], ["O", 0.1372, 0.8509, 0.9583], ["Ho", 0.7807, 0.2009, 0.7877], ["O", 0.0407, 0.3688, 0.8659], ["Al", 0.4574, 0.3407, 0.718], ["Ho", 0.9608, 0.0124, 0.7951], ["O", 0.8322, 0.1451, 0.6434], ["Al", 0.5119, 0.8515, 0.9468], ["O", 0.6856, 0.143, 0.8895], ["O", 0.4802, 0.6327, 0.6979], ["O", 0.8056, 0.6473, 0.9583], ["N", 0.8315, 0.3002, 0.6885], ["Al", 0.1051, 0.3997, 0.7769], ["Ho", 0.075, 0.2176, 0.9257], ["O", 0.7873, 0.7828, 0.7234], ["O", 0.9662, 0.7093, 0.7815], ["Ho", 0.6162, 0.489, 0.9309], ["Al", 0.4143, 0.565, 0.7357], ["O", 0.8132, 0.059, 0.8192], ["Al", 0.3439, 0.2597, 0.8993], ["O", 0.6978, 0.0274, 0.6896], ["O", 0.323, 0.2123, 0.8613], ["N", 0.0954, 0.9245, 0.6949], ["O", 0.8667, 0.6953, 0.6496], ["Ho", 0.7739, 0.3086, 0.9281], ["Al", 0.5203, 0.2297, 0.7913], ["N", 0.6804, 0.8764, 0.9606], ["O", 0.3614, 0.6671, 0.958], ["Ho", 0.5503, 0.2188, 0.8651], ["O", 0.2412, 0.5109, 0.7528], ["Al", 0.689, 0.8206, 0.7517], ["N", 0.9521, 0.4507, 0.9542], ["N", 0.6824, 0.8291, 0.6516], ["N", 0.3084, 0.4097, 0.9068], ["O", 0.5101, 0.4813, 0.6464], ["Ho", 0.2378, 0.2257, 0.7531], ["Al", 0.0006, 0.3883, 0.6677], ["Ho", 0.0924, 0.585, 0.7316], ["O", 0.6435, 0.6439, 0.8972], ["O", 0.8057, 0.495, 0.9076], ["N", 0.4905, 0.4597, 0.7503], ["O", 0.987, 0.9866, 0.646], ["Al", 0.7788, 0.424, 0.6972], ["O", 0.8857, 0.5588, 0.7205], ["Al", 0.4752, 0.1583, 0.9454], ["O", 0.6313, 0.3131, 0.961], ["Ho", 0.3416, 0.8658, 0.836], ["Ho", 0.5331, 0.5015, 0.8004], ["N", 0.6944, 0.7242, 0.7849], ["Ho", 0.8072, 0.632, 0.8715], ["Ho", 0.2182, 0.3541, 0.8459], ["O", 0.3594, 0.2457, 0.7943], ["O", 0.9507, 0.3731, 0.7585], ["N", 0.493, 0.0073, 0.956], ["Al", 0.6943, 0.162, 0.6621], ["O", 0.5745, 0.1351, 0.77], ["N", 0.7483, 0.0072, 0.7603], ["Ho", 0.4989, 0.8397, 0.6757], ["O", 0.3552, 0.6773, 0.6461], ["O", 0.1886, 0.1026, 0.9127], ["Al", 0.1624, 0.0137, 0.9467], ["O", 0.1206, 0.4443, 0.8134], ["Ho", 0.6744, 0.653, 0.6779], ["Al", 0.3555, 0.002, 0.6583], ["O", 0.9572, 0.8, 0.9021], ["N", 0.0675, 0.9864, 0.755], ["O", 0.0247, 0.0392, 0.959], ["N", 0.3542, 0.1698, 0.6503], ["N", 0.5208, 0.0169, 0.646], ["O", 0.36, 0.1461, 0.7274], ["N", 0.1718, 0.9153, 0.813], ["Al", 0.8256, 0.9998, 0.6644], ["O", 0.1794, 0.3608, 0.962], ["Ho", 0.445, 0.6479, 0.8786], ["N", 0.9508, 0.5805, 0.8375]]}, "definitions": "The barrier for holes is the channel's valence edge less the insulator's, and that for electrons is the insulator's conduction edge less the channel's. By our own rule, the glass's valence edge passes over one filled level for every 20 anions, which in oxides usually puts it 0.2 to 0.7 eV under the highest, and with nitrogen can put it further. Its conduction edge passes over up to as many empty levels that are spread over fewer than ten atoms.", "run_times": ["r²SCAN and HSE06 on the channel's crystal in our DFT code (4 atoms): 11 s on 16 vCPUs (Intel Xeon).", "melt, quench and vibrations of the glass with PET-MAD, 6 runs (115 atoms): 997 to 1,130 s each on 4 vCPUs (Intel Xeon).", "r²SCAN relaxation of the glass in our DFT code, 6 runs (115 atoms): 181 to 377 s each on 16 vCPUs (AMD EPYC).", "levels of the glass in our DFT code, once with HSE06 and twice with dielectric-dependent PBE0, 6 runs (115 atoms): 211 to 402 s each on 16 vCPUs (AMD EPYC).", "melt and quench of the insulator on the channel with PET-MAD, 10 runs (291 atoms): 711 to 1,648 s each on 16 vCPUs (AMD EPYC, Intel Xeon).", "r²SCAN relaxation of the stack in our DFT code, 10 runs (381 atoms): 417 to 1,278 s each on 16 vCPUs (AMD EPYC, Intel Xeon)."]}